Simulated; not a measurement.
{"material": "amorphous Si₉₁B₉ oxynitride with 90% N", "family": "silicate glasses and oxynitrides", "design": {"base": "Si", "second": "B", "second_percent": 9, "third": null, "third_percent": 0, "fourth": null, "fourth_percent": 0, "nitrogen": 90}, "nominal_atomic_percent": {"B": 3.83, "N": 51.67, "O": 5.74, "Si": 38.75}, "method": "One cell of this glass, which learned potentials quenched from the melt and DFT then relaxed. One cell's values scatter about the glass's. Springs kept the hot anions from pairing. So fast a quench leaves more disorder than a real glass has, and the composition may really crystallise or unmix. VASP then calculated the cells in r²SCAN+rVV10 at one k-point, without spin. A cell counts as relaxed if no force is over 0.15 eV/Å. A learned potential proposes how the ions follow a strain or a field, and directions in which it slides are pinned. That can leave one cell's modulus a fifth too high. The moduli are Voigt's averages, an upper bound. Neighbours are counted within 1.32 times the cation's usual distance to its three nearest anions, and their means are over the cations. The mean bond length averages each kind of bond's median. The formation energy is from the elements' crystals and molecules, whose runs had their own cutoff and k-meshes, with no correction. The electrons' responses are plain r²SCAN's. The spectrum is of independent electrons on a finer mesh, with the empty bands raised by HSE06's shift. Tauc's line is fitted where α is 30,000 to 200,000 per cm, and no gap is given where it ends well below the cells' lowest transitions. The index is at 633 nm, from ε∞ in a finite field, with that spectrum's dispersion.", "check_against_measurements": {"summary": "Against measurements on dense films and bulk glasses of oxides and oxynitrides, this method's mean error, and its root-mean-square error in a change, were: density 1% low and 5% (45 cases); Young's modulus 18% low and 21% (29 cases); index 1% high and 3% (34 cases); dielectric constant κ 3% low and 37% (76 cases); Tauc gap 13% low and 23% (31 cases, and 1 with no value). Over amorphous materials of all sorts, they were 1% high and 2% for 50 bond lengths, and 1% high and 13% for 53 coordination numbers. No formation energy or thermal conductivity was compared.", "properties": {"density": {"bar": "met", "least_change_taken_as_resolved": "12%"}, "Young's modulus": {"bar": "missed, with an error in a change of 21% (23% among films), against a bar of 11% and 64% for predicting no change", "least_change_taken_as_resolved": "26%"}, "refractive index": {"bar": "missed, with an error in a change of 4.1% among films, against a bar of 3.5% and 19% for predicting no change", "least_change_taken_as_resolved": "7%"}, "dielectric constant κ": {"bar": "missed, with an error in a change of 37% (45% among films), against a bar of 15% and 90% for predicting no change", "least_change_taken_as_resolved": "57%"}, "Tauc gap": {"bar": "missed, with an error in a change of 23%, against a bar of 9% and 39% for predicting no change", "least_change_taken_as_resolved": "26%"}, "mean bond length": {"bar": "missed, with an error in a change of 2.7% among films, against a bar of 2% and 22% for predicting no change", "least_change_taken_as_resolved": "4%"}, "mean coordination number": {"bar": "missed, with an error in a change of 13% (15% among films), against a bar of 10% and 69% for predicting no change", "least_change_taken_as_resolved": "17%"}}}, "caution": "Some of these results are doubtful; see the notes after them.", "atoms_in_the_cell": {"B": 4, "N": 52, "O": 6, "Si": 39}, "density_g_per_cm3": 2.912, "youngs_modulus_gpa": 228.731, "mean_coordination": 4.0, "mean_bond_length_angstrom": 1.724, "formation_energy_ev_per_atom": -1.197, "static_dielectric_constant": 8.019, "refractive_index": 1.987, "tauc_gap_ev": 4.259, "bulk_modulus_gpa": 155.033, "shear_modulus_gpa": 91.193, "electronic_dielectric_constant": 3.834, "hse06_gap_between_levels_at_gamma_ev": 3.793, "failures": [], "structure_from_the_learned_potential": {"cubic_cell_side_angstrom": 10.379, "positions_angstrom": {"B": [[8.762, 1.4, 0.173], [0.109, 7.935, 8.426], [8.939, 3.529, 8.18], [1.579, 6.091, 3.716]], "N": [[2.445, 7.195, 3.547], [5.066, 5.939, 3.833], [3.788, 3.002, 3.079], [0.482, 7.952, 7.164], [1.803, 2.32, 9.186], [5.22, 3.118, 9.272], [6.439, 1.357, 7.236], [9.201, 2.053, 7.791], [3.369, 4.887, 5.255], [5.018, 7.45, 1.246], [7.511, 1.638, 9.832], [8.067, 4.507, 0.38], [1.934, 5.05, 2.818], [1.288, 8.869, 5.099], [7.592, 7.654, 10.366], [4.087, 0.54, 8.599], [0.012, 1.148, 5.426], [0.892, 5.922, 4.989], [7.54, 3.933, 8.328], [2.901, 4.793, 8.436], [1.147, 3.371, 6.916], [1.159, 4.056, 0.462], [10.032, 4.34, 8.811], [2.121, 6.833, 0.757], [9.11, 10.37, 0.506], [3.698, 2.472, 7.105], [6.677, 8.828, 5.987], [4.019, 8.358, 4.906], [8.674, 3.728, 3.019], [9.282, 4.427, 5.83], [9.862, 6.087, 0.944], [5.334, 2.905, 5.01], [10.2, 8.175, 9.689], [1.501, 0.812, 1.106], [8.954, 7.272, 5.158], [5.206, 4.948, 6.867], [1.294, 3.166, 4.38], [2.702, 0.775, 3.855], [3.757, 4.399, 0.773], [7.113, 4.908, 5.068], [1.448, 0.469, 7.374], [5.558, 8.38, 8.677], [6.202, 3.258, 1.367], [7.899, 1.959, 4.874], [7.208, 5.992, 2.168], [9.729, 2.423, 0.416], [10.222, 0.877, 3.052], [8.041, 9.594, 8.36], [5.37, 0.488, 4.63], [3.101, 9.249, 2.275], [7.491, 6.609, 7.375], [5.612, 5.738, 9.432]], "O": [[3.036, 8.746, 7.459], [4.119, 1.405, 1.255], [3.371, 8.837, 10.064], [6.488, 8.268, 3.625], [8.492, 9.757, 4.211], [0.321, 8.696, 1.805]], "Si": [[1.653, 9.271, 6.767], [3.619, 4.233, 6.936], [2.691, 1.404, 8.086], [7.462, 4.209, 2.039], [7.83, 1.038, 8.229], [2.618, 8.879, 3.928], [6.953, 8.346, 7.609], [3.377, 8.017, 1.089], [1.344, 3.902, 8.592], [6.512, 5.262, 7.984], [8.232, 5.841, 5.944], [5.871, 7.329, 10.064], [5.44, 4.668, 5.143], [8.249, 3.683, 4.595], [0.281, 7.463, 5.484], [1.046, 2.278, 0.315], [8.193, 6.242, 0.805], [0.048, 10.338, 1.637], [3.722, 6.637, 4.54], [6.867, 3.274, 9.968], [4.063, 9.237, 8.658], [8.624, 9.027, 9.891], [4.535, 3.028, 1.533], [4.247, 1.771, 4.234], [0.288, 1.767, 6.964], [2.934, 0.532, 1.964], [5.448, 9.193, 4.866], [0.499, 7.405, 0.773], [0.555, 4.255, 5.553], [1.078, 1.499, 4.131], [2.67, 3.976, 3.85], [4.29, 4.573, 9.542], [5.037, 1.896, 8.082], [9.809, 4.274, 0.183], [2.262, 5.13, 1.175], [5.896, 6.861, 2.664], [9.101, 0.867, 4.367], [7.815, 8.439, 4.753], [6.388, 1.661, 5.539]]}}, "structure_relaxed_by_dft": {"cubic_cell_side_angstrom": 10.383, "positions_angstrom": {"B": [[8.764, 1.4, 0.179], [0.104, 7.916, 8.432], [8.941, 3.56, 8.166], [1.578, 6.103, 3.71]], "N": [[2.446, 7.205, 3.534], [5.068, 5.942, 3.832], [3.785, 3.003, 3.081], [0.476, 7.952, 7.17], [1.797, 2.316, 9.188], [5.229, 3.122, 9.28], [6.44, 1.362, 7.239], [9.2, 2.07, 7.791], [3.379, 4.89, 5.256], [5.021, 7.451, 1.248], [7.517, 1.635, 9.836], [8.073, 4.502, 0.381], [1.944, 5.054, 2.825], [1.286, 8.874, 5.106], [7.598, 7.655, 10.365], [4.091, 0.535, 8.591], [0.004, 1.167, 5.425], [0.907, 5.924, 4.997], [7.542, 3.954, 8.332], [2.904, 4.792, 8.452], [1.142, 3.37, 6.925], [1.158, 4.048, 0.476], [10.041, 4.36, 8.811], [2.125, 6.827, 0.752], [9.116, 10.373, 0.508], [3.7, 2.482, 7.117], [6.684, 8.836, 5.991], [4.021, 8.361, 4.905], [8.688, 3.715, 3.027], [9.289, 4.441, 5.832], [9.865, 6.085, 0.947], [5.328, 2.899, 5.002], [10.207, 8.179, 9.694], [1.504, 0.807, 1.102], [8.955, 7.276, 5.146], [5.201, 4.965, 6.867], [1.306, 3.161, 4.399], [2.703, 0.769, 3.848], [3.76, 4.396, 0.778], [7.105, 4.893, 5.081], [1.443, 0.468, 7.378], [5.563, 8.386, 8.684], [6.207, 3.261, 1.371], [7.899, 1.962, 4.88], [7.222, 5.989, 2.176], [9.732, 2.422, 0.426], [10.228, 0.865, 3.053], [8.056, 9.601, 8.357], [5.373, 0.485, 4.628], [3.106, 9.252, 2.274], [7.484, 6.621, 7.365], [5.613, 5.746, 9.435]], "O": [[3.038, 8.746, 7.459], [4.133, 1.401, 1.266], [3.359, 8.836, 10.067], [6.489, 8.263, 3.629], [8.483, 9.772, 4.205], [0.317, 8.693, 1.805]], "Si": [[1.65, 9.272, 6.772], [3.616, 4.248, 6.947], [2.69, 1.401, 8.089], [7.476, 4.201, 2.046], [7.836, 1.044, 8.228], [2.614, 8.887, 3.93], [6.96, 8.351, 7.615], [3.377, 8.018, 1.093], [1.347, 3.904, 8.599], [6.506, 5.272, 7.979], [8.227, 5.849, 5.937], [5.872, 7.333, 10.07], [5.424, 4.668, 5.141], [8.252, 3.683, 4.604], [0.282, 7.465, 5.485], [1.042, 2.272, 0.312], [8.196, 6.24, 0.807], [0.052, 10.339, 1.633], [3.725, 6.646, 4.533], [6.877, 3.275, 9.973], [4.062, 9.233, 8.665], [8.63, 9.03, 9.893], [4.54, 3.03, 1.541], [4.248, 1.762, 4.225], [0.283, 1.773, 6.968], [2.939, 0.525, 1.96], [5.447, 9.197, 4.879], [0.503, 7.403, 0.773], [0.56, 4.26, 5.562], [1.08, 1.498, 4.129], [2.67, 3.974, 3.851], [4.298, 4.577, 9.555], [5.035, 1.899, 8.087], [9.816, 4.283, 0.186], [2.264, 5.126, 1.182], [5.904, 6.859, 2.661], [9.102, 0.875, 4.361], [7.817, 8.45, 4.753], [6.385, 1.66, 5.539]]}}, "notes_on_the_results": {"known_limit": "Over the 6 cells of amorphous Si₉₁B₉ oxynitride with 90% N, 3 of the 23 B atoms have only two neighbours. The learned potential's fast quench often leaves such atoms, so boron's coordination here, and the properties that depend on it, needn't be a real glass's. "}, "run_times": ["melt and quench on the learned potential PET-MAD-S 1.6 (with VASP's single points, to correct its pressure), 6 runs (99 to 103 atoms): 5,201 to 8,106 s each on 4 vCPUs (AMD EPYC).", "r²SCAN+rVV10 relaxation in VASP, 6 runs (99 to 103 atoms): 174 to 638 s each on 16 vCPUs (AMD EPYC, Intel Xeon).", "r²SCAN response to a field in VASP, 3 runs (101 atoms): 508 to 1,244 s each on 16 vCPUs (AMD EPYC).", "r²SCAN+rVV10 force constants in VASP, 3 runs (101 atoms): 414 to 963 s each on 16 vCPUs (AMD EPYC).", "r²SCAN+rVV10 elastic constants in VASP, 6 runs (99 to 103 atoms): 478 to 1,471 s each on 16 vCPUs (AMD EPYC).", "HSE06 levels in VASP, 4 runs (101 to 103 atoms): 94 to 512 s each on 16 vCPUs (AMD EPYC, Intel Xeon).", "r²SCAN optical spectrum in VASP, 4 runs (101 to 103 atoms): 313 to 686 s each on 16 vCPUs (AMD EPYC, Intel Xeon).", "r²SCAN response to a field in VASP, with no result: 245 s on 16 vCPUs (AMD EPYC)."]}